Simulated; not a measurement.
{"title": "Diffusion of Be through HfN, by N vacancies", "series": ["Be in conducting nitrides, on a non-metal's site", "Guests in HfN, on the N site"], "method": "Plane-wave PAW DFT in our DFT code, in a neutral periodic cell of the ideal crystal, of fixed size, at 0 K, with no zero-point energy or spin–orbit coupling. The learned potential PET-OMat-S 1.0 proposed starting structures, and gives none of the values. r²SCAN relaxed them with quicker settings: a 2×2×2 k-mesh, a smearing of 0.2 eV, coarser grids, larger cores for a host's late metals, and plane waves that fade out around 390 eV. r²SCAN's energies are single points at those structures, on a 6×6×6 mesh (interpolated from a coarser one) with that cutoff at 510 eV and a search for lower electronic and magnetic states, and are extrapolated from a smearing of 0.1 eV to none. PBEsol, RPBE and optB86b-vdW gave single points on the coarse mesh, with spin only where r²SCAN has moments and with those structures stretched to each one's own lattice, and take r²SCAN's correction for the mesh.", "search": "The potential found 10 forms and tried 72 paths between them. r²SCAN then made 11 relaxations, screened the saddles that could matter by single points, and made 3 climbing-image elastic bands, from bent starts. No saddle's vibrations were calculated. The search allows one vacancy, within 5.8 Å of the guest, and at most one host atom on a wrong site, so it leaves out clusters of vacancies. This is diffusion through the perfect lattice, while in a real film grain boundaries are often much faster.", "definitions": "The migration barrier is the highest saddle of the lowest path found on which the guest can travel without end, over the defect's lowest form. The pair has to travel as a whole, so the vacancy must also get round the guest, or leave it and come back. A binding energy is positive where the two attract. The activation energies are the highest saddle over the lone guest on its site, with and without the cost of making the vacancy, and hold at low temperature while few guests are paired. But where a vacancy costs less than the binding energy, most guests on these sites are paired in equilibrium, so the one with equilibrium vacancies counts from the pair, and equals the migration barrier. Clusters aren't allowed for. A guest that prefers another sort of site has to pay that difference too. A removed host atom goes to a reservoir at either of two limits. Each is where the host meets that pure element (hexagonal close-packed Hf; N₂ gas) or, if that comes first, where the other element's vacancies cost nothing. Each method has its own limits, which are named as in r²SCAN. These are outer bounds, which ignore antisites, the host's other compounds and any that the guest would form. A relaxation volume is by how much the defect would swell a free crystal, and directions are on the conventional cell's three axes.", "known_errors": "Against measurements, the main method's activation energies with equilibrium vacancies, taken at a pure element's chemical potential or midway between the two and not at these records' narrower limits, were 51% off on average (2.25 eV, and at worst 101% too high, for Mo in MoSi₂) for 10 cases in TiC, ZrC, NbC, NiAl, MoSi₂, TiSi₂, CoSi₂ and TiN, and 9 were too high. That misses our mark for the values. The other functionals erred alike. The cell's size and the search's limits explain a part. The rest, which wasn't tested, is probably that real samples are off stoichiometry, and diffuse by clusters of defects or along boundaries. So diffusion in a real film may be many decades faster. The barrier wasn't checked apart from the other terms. In tests, a final mesh 1.6 times as dense moved 9 barriers by 0.01 eV on average (0.4% of their size, and 0.03 eV at most), and 21 vacancies' formation energies by 0.03 eV on average (1.4% of their size, and 0.13 eV at most). Cells of twice the size moved 14 barriers by 0.09 eV on average (3.0% of their size, and 0.39 eV at most), and 12 vacancies' formation energies by 0.07 eV on average (2.3% of their size, and 0.29 eV at most). VASP in our DFT code's place moved 7 barriers by 0.01 eV on average (0.3% of their size, and 0.02 eV at most), and 4 vacancies' formation energies by 0.01 eV on average (0.3% of their size, and 0.02 eV at most). The search can miss a lower path or form. Of 53 routes that a test searched again, twice as hard and with other potentials, 4 ended with a saddle or a resting form over 0.1 eV lower, and 2 with one that much higher, by up to 23% of the barrier. Binding energies are less sure in proportion. The denser mesh moved 7 of them by 0.03 eV on average (9% of their size, and 0.06 eV at most), and the larger cells moved 10 by 0.04 eV (10%, and 0.14 eV at most).", "host": {"name": "HfN", "structure": "rock salt", "space_group": "Fm-3m (225)", "r²SCAN lattice constants, Å": [4.526, 4.526, 4.526], "r²SCAN bulk modulus, GPa": 282, "supercell": "128 sites, at least 12.8 Å from their images", "formation energy, eV per atom": {"r²SCAN": -1.88, "PBEsol": -1.88, "RPBE": -1.46, "optB86b-vdW": -1.88}, "r²SCAN mean Bader charges, e": {"Hf": 2.02, "N": -2.02}, "r²SCAN chemical potentials, in eV from the pure elements'": {"Hf-rich (where N vacancies cost nothing)": {"Hf": -0.43, "N": -3.33}, "N-rich (where Hf vacancies cost nothing)": {"Hf": -1.31, "N": -2.44}}}, "values": {"migration barrier, eV": {"r²SCAN": 4.05, "PBEsol": 4.02, "RPBE": 3.83, "optB86b-vdW": 3.96}, "vacancy's formation energy, eV": {"against pure N": {"r²SCAN": 3.33, "PBEsol": 3.4, "RPBE": 2.54, "optB86b-vdW": 3.44}, "Hf-rich (where N vacancies cost nothing)": {"r²SCAN": 0.0, "PBEsol": 0.0, "RPBE": 0.0, "optB86b-vdW": 0.0}, "N-rich (where Hf vacancies cost nothing)": {"r²SCAN": 0.89, "PBEsol": 1.9, "RPBE": 0.77, "optB86b-vdW": 1.66}}, "activation energy with equilibrium vacancies, eV": {"Hf-rich (where N vacancies cost nothing)": {"r²SCAN": 4.05, "PBEsol": 4.02, "RPBE": 3.83, "optB86b-vdW": 3.96}, "N-rich (where Hf vacancies cost nothing)": {"r²SCAN": 4.76, "PBEsol": 5.66, "RPBE": 4.4, "optB86b-vdW": 5.39}}, "binding energy of the lowest pair, eV": {"r²SCAN": 0.18, "PBEsol": 0.25, "RPBE": 0.2, "optB86b-vdW": 0.23}, "activation energy at a fixed concentration of vacancies, eV": {"r²SCAN": 3.87, "PBEsol": 3.77, "RPBE": 3.63, "optB86b-vdW": 3.73}, "r²SCAN binding energy of a pair 5.54 Å apart, partly with the quicker settings, eV": 0.0, "the path's highest hop that moves the guest": {"in which": "the guest moves 3.12 Å", "its top over the lowest pair, eV": {"r²SCAN": 4.05, "PBEsol": 4.02, "RPBE": 3.83, "optB86b-vdW": 3.96}}, "directions": "That barrier is for travel in all three dimensions.", "agreement": "r²SCAN, PBEsol, RPBE and optB86b-vdW put the migration barrier from 3.83 to 4.05 eV, a spread of 5% of r²SCAN's value."}, "rates": {"about": "Each is log₁₀ of a rate in s⁻¹, as ν exp(−E/kT) with that functional's energy. ν is 15 THz, the frequency in a sine-shaped well of the limiting hop's r²SCAN height, length and mass. That leaves out the entropy and the number of equivalent hops, which can add two or more decades, and an error of 0.1 eV is 0.75 decades at 400 °C.", "one pair's passages over the highest saddle": {"100 °C": {"r²SCAN": -41.6, "PBEsol": -41.1, "RPBE": -38.6, "optB86b-vdW": -40.4}, "400 °C": {"r²SCAN": -17.2, "PBEsol": -16.9, "RPBE": -15.5, "optB86b-vdW": -16.5}, "800 °C": {"r²SCAN": -5.9, "PBEsol": -5.7, "RPBE": -4.8, "optB86b-vdW": -5.4}}}, "the lowest form, in r²SCAN": {"form": "The guest is on a site of N, 0.01 Å from its centre. Empty site: N (4.5 Å from the guest).", "guest's nearest atoms' distances, Å": {"Hf": [2.28, 2.29, 2.29, 2.29, 2.29, 2.29]}, "guest's Bader charge, e": -1.05, "guest's Bader volume, Å³": 10.8, "guest's moment, μB": 0.0, "relaxation volume, Å³": 6.2, "atoms around the guest (x y z from it, Å)": "Hf 2.28 0.00 0.00; Hf -2.29 0.00 0.00; Hf -0.01 0.00 2.29; Hf -0.01 2.29 0.00; Hf -0.01 -2.29 0.00; Hf -0.01 0.00 -2.29; N 2.26 -2.30 0.00; N 2.26 0.00 -2.30; N 2.26 0.00 2.30; N 2.26 2.30 0.00; N -0.01 -2.29 -2.29; N -0.01 -2.29 2.29; N -0.01 2.29 -2.29; N -0.01 2.29 2.29; N -2.31 2.30 0.00; N -2.31 0.00 2.30; N -2.31 -2.30 0.00; N -2.31 0.00 -2.30"}, "the highest saddle, in r²SCAN": {"on a hop in which": "the guest moves 3.12 Å", "guest's nearest atoms' distances, Å": {"Hf": [2.09, 2.09, 2.59, 2.59, 2.59, 2.59]}, "guest's Bader charge, e": 0.24, "guest's Bader volume, Å³": 6.8, "guest's moment, μB": 0.0, "relaxation volume, Å³": 10.2, "atoms around the guest (x y z from it, Å)": "Hf 0.00 1.48 -1.48; Hf 0.00 -1.48 1.48; Hf -2.09 -1.08 -1.08; Hf 2.09 1.08 1.08; Hf 2.10 -1.07 -1.07; Hf -2.10 1.07 1.07; N 2.31 -1.22 1.22; N -2.31 -1.22 1.22; N 2.31 1.22 -1.22; N -2.31 1.22 -1.22"}, "path": {"about": "Energies here are r²SCAN's with the quicker settings, over form A, which is the lowest with the final ones. These hops can be repeated without end, and each round advances the guest by 1.6 Å along [0 1 -1] on average.", "forms": {"A": {"energy, eV": 0.0, "form": "The guest is on a site of N, 0.01 Å from its centre. Empty site: N (4.5 Å from the guest)."}, "B": {"energy, eV": 0.18, "form": "The guest is on a site of N, 0.0 Å from its centre. Empty site: N (5.5 Å from the guest)."}, "C": {"energy, eV": 0.21, "form": "The guest is on a site of N, 0.04 Å from its centre. Empty site: N (3.2 Å from the guest)."}}, "hops": [{"from": "A", "to": "B", "in which": "an atom of N moves 3.24 Å", "top, eV": 3.38}, {"from": "B", "to": "C", "in which": "an atom of N moves 3.22 Å", "top, eV": 3.69}, {"from": "C", "to": "C", "in which": "the guest moves 3.12 Å", "top, eV": 4.1}, {"from": "C", "to": "B", "in which": "an atom of N moves 3.22 Å", "top, eV": 3.69}, {"from": "B", "to": "A", "in which": "an atom of N moves 3.24 Å", "top, eV": 3.38}]}, "run_times": ["r²SCAN relaxation of the perfect supercell, in our DFT code (128 atoms): 129 s on 16 vCPUs (AMD EPYC).", "r²SCAN single points at the full cutoff, on the fine mesh with a search for lower electronic states, and on the coarse mesh, in our DFT code, 5 runs (127 to 128 atoms): 49 to 63 s each on one H100.", "single points in PBEsol, RPBE, optB86b-vdW, in our DFT code, 2 runs (127 to 128 atoms): 206 to 237 s each on 8 vCPUs (AMD EPYC).", "relaxations of a reference crystal or molecule in each functional, in our DFT code, 8 runs (2 atoms): 6 to 22 s each on 8 vCPUs (AMD EPYC).", "a search for forms and paths with the learned potential PET-OMat-S 1.0, which only proposes structures (127 atoms): 1,144 s on 8 vCPUs (AMD EPYC).", "a stretch of the search for the lowest path, which is many r²SCAN relaxations and elastic bands, in our DFT code (127 atoms): 124 s on one H100.", "single points in PBEsol, RPBE, optB86b-vdW, in our DFT code, 2 runs (127 to 128 atoms): 15 to 19 s each on one H100.", "a search for single sites' forms with the learned potential PET-OMat-S 1.0, which only proposes structures, 2 runs (127 to 128 atoms): 72 to 258 s each on 4 vCPUs (AMD EPYC, Intel Xeon).", "r²SCAN relaxations of one site, in our DFT code, 2 runs (127 to 128 atoms): 124 to 244 s each on 8 vCPUs (AMD EPYC, Intel Xeon 6975P-C)."]}